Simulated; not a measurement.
{"formula": "Ba6Bi3O", "space_group": "Cmc2_1", "property": "relaxed structure and formation energy", "method": {"name": "r²SCAN+rVV10", "program": "dft", "known_error": "On compounds with a large volume per atom in our tests, it missed measured formation enthalpies by 0.06 eV per atom and volumes by 1.7% on average. Its competing phases and elements may have used one too. Put on one zero, their energies agreed within 0.13 meV per atom in nine of ten, but about one magnetic run in fifty ended in another state."}, "notes": ["A learned potential took the relaxation's first steps, and DFT finished it. No distortion of lower symmetry was looked for, except any that an order of spins or orbitals brings, so the crystal may be unstable against one.", "The values with spin–orbit coupling rest on a further run, with no atom moved and the spins started along c. All the others leave it out.", "The hull is built from a list of measured and predicted phases of these elements, in the same method. Most of those were relaxed by a learned potential and then loosely by DFT, which in a few left the potential's cell as it was.", "Without spin–orbit coupling, which lowers free atoms of Tl, Pb, Bi and Po, the cohesive energy is too high.", "The states at the Fermi level are averaged over about 0.1 eV.", "A label such as Ba1 counts that element's sites, in the structure's order.", "No start had opposed spins.", "The formation energy is relative to bcc Ba, rhombohedral Bi and O₂ molecules.", "Our list of phases has no other structure of this formula, so none was compared.", "r²SCAN+rVV10 can give a metal moments that are too large, or that the real one lacks, and can choose the wrong order."], "structure": {"cell": {"a": 13.512, "b": 16.732, "c": 8.026}, "sites": [["Ba", "4a", 0, 0.0478, 0], ["Ba", "4a", 0, 0.2126, 0.4359], ["Ba", "8b", 0.1459, 0.2569, 0.9859], ["Ba", "8b", 0.1534, 0.4836, 0.4377], ["Bi", "4a", 0, 0.3767, 0.7173], ["Bi", "8b", 0.1783, 0.105, 0.6691], ["O", "4a", 0, 0.1859, 0.1195]], "relaxed_in": "r²SCAN+rVV10", "before_relaxation": {"source": "a calculated one from the Alexandria database", "space_group": "Cmc2_1", "cell": {"a": 13.668, "b": 17.035, "c": 8.156}, "sites": [["Ba", "4a", 0, 0.0515, 0], ["Ba", "4a", 0, 0.2141, 0.4317], ["Ba", "8b", 0.1472, 0.259, 0.9759], ["Ba", "8b", 0.1581, 0.4831, 0.4351], ["Bi", "4a", 0, 0.3803, 0.7136], ["Bi", "8b", 0.1771, 0.1056, 0.666], ["O", "4a", 0, 0.1914, 0.1152]]}}, "values": {"formation_energy_eV_per_atom": -1.398, "energy_above_hull_meV_per_atom": 120, "cohesive_energy_eV_per_atom": 3.78, "band_gap_eV": 0.0, "states_at_fermi_level_per_eV_per_atom": 0.28, "unenhanced_sommerfeld_coefficient_mJ_per_K2_per_mol_of_atoms": 0.67, "density_g_per_cm3": 5.37, "volume_Å3_per_atom": 45.37, "magnetic_order": "ferromagnetic", "kind_of_order_is_decided_in_this_method": false, "net_moment_μB_per_formula_unit": 0.83, "formation_energy_with_spin_orbit_eV_per_atom": -1.391, "band_gap_with_spin_orbit_eV": 0.0, "states_at_fermi_level_with_spin_orbit_per_eV_per_atom": 0.29, "dimensions_of_bonding": 3, "is_polar": true, "nearest_neighbours_Å": {"Ba–O": 2.5, "Ba–Bi": 3.47}, "neighbours": {"Ba1": "1 O at 2.50 Å and 4 Bi (2 at 3.71 and 2 at 3.77 Å)", "Ba2": "1 O at 2.58 Å and 3 Bi (2 at 3.54 and 1 at 3.56 Å)", "Ba3": "1 O at 2.54 Å, 3 Bi (1 at 3.54, 1 at 3.62 and 1 at 3.63 Å) and 4 Ba at 3.94 to 4.36 Å", "Ba4": "4 Bi at 3.47 to 3.59 Å and 4 Ba (2 at 4.05, 1 at 4.15 and 1 at 4.36 Å)", "Bi1": "7 Ba (4 at 3.54, 1 at 3.56 and 2 at 3.59 Å)", "Bi2": "7 Ba at 3.47 to 3.77 Å", "O": "4 Ba (1 at 2.50, 2 at 2.54 and 1 at 2.58 Å) [OBa₄ tetrahedron, angles 102 to 123°]"}, "lowest_mixture_of_other_formulas": [{"formula": "Ba4Bi2O", "space_group": "I4mm", "share_of_atoms": 0.7, "formation_energy_eV_per_atom": -1.729, "structure_is_from": "the Materials Project"}, {"formula": "Ba5Bi3", "space_group": "P6_3/mcm", "share_of_atoms": 0.267, "formation_energy_eV_per_atom": -1.155, "structure_is_from": "the Materials Project"}, {"formula": "Ba", "share_of_atoms": 0.033}], "energy_above_that_mixture_meV_per_atom": 120}, "notes_on_the_results": {"notes": ["It has no gap, as the valence and conduction bands overlap, by at least 0.62 eV.", "With spin–orbit coupling it has no gap, as the valence and conduction bands, of both spins together, overlap by at least 0.62 eV. Without it there is none, as they overlap by at least 0.62 eV. The two overlaps come from different k-points, so a change in them needn't all be the coupling's."]}, "run_times": {"relaxation_and_ground_state": ["The learned potential PET-MAD, first guess at the structure, which DFT may not use (20 atoms): 14 s on 4 vCPUs (AMD EPYC).", "r²SCAN+rVV10 single point, 4 runs (20 atoms): from 12 s (54 k-points, light settings) to 32 s (54 k-points, spin-polarised, light settings) on 16 vCPUs (AMD EPYC), summing to 93 s.", "r²SCAN+rVV10 relaxation, 4 runs (20 atoms): from 37 s (90 k-points, 2 steps) to 2.2 min (90 k-points, spin-polarised, 5 steps) on 16 vCPUs (AMD EPYC), summing to 5.1 min.", "r²SCAN+rVV10 single point with band energies, 3 runs (20 atoms, 90 k-points, spin-polarised): from 84 s (bands at 15 k-points) to 3.0 min (bands at 70 k-points) on 16 vCPUs (AMD EPYC), summing to 5.9 min.", "r²SCAN+rVV10 single point with density of states (20 atoms, 36 k-points, 288-point k-mesh for the density of states, spin-polarised): 95 s on 16 vCPUs (AMD EPYC).", "r²SCAN+rVV10+SOC single point with density of states (20 atoms, 36 k-points, 288-point k-mesh for the density of states): 20 min on 16 vCPUs (AMD EPYC).", "r²SCAN+rVV10+SOC single point with band energies (20 atoms, 36 k-points, bands at 17 k-points): 9.8 min on 16 vCPUs (AMD EPYC).", "Together these used 12 vCPU-hours."]}}